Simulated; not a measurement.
{"formula": "Cu3Ga3SiSe8", "space_group": "P-4", "property": "point defect", "of": {"defect": "interstitial H"}, "method": {"name": "r²SCAN supercell at one k-point, searched from several starting structures in PBEsol, corrected for its size, and set against HSE06's band edges", "program": "VASP 6.6.1, with our DFT code for the band edges and the permittivity, and pydefect 0.10.1 for the correction", "known_error": "Hydrogen's levels were 0.07 eV from measured ones on average in eight semiconductors; formation energies were 0.5 eV off for Schottky and Frenkel pairs, nearly all in halides, and a like calculation of neutral oxygen vacancies was 0.8 eV off."}, "notes": ["Charges from +1 to −1 were calculated, in a supercell of 60 atoms whose images lie 11.2 Å apart. There, at one mean-value k-point, away from Γ, VASP relaxed 13 defect structures with PBEsol, and then, with r²SCAN, the best at each charge that the defect held. A relaxation stops, often at its first step in the second functional, once it is predicted to gain under 4 meV more in the first or 8 meV in the second, and that gain is counted. One that runs out of steps may have up to 50 meV left. The size correction (after Kumagai and Oba) uses a static permittivity of 10.4 to 11.1 by axis.", "H₂ is taken as no richer than at 1000 K and 1 bar, and all else is at 0 K.", "Only its likeliest places were calculated, so a lower one may have been missed. Only the nearest neighbours are listed, so longer bonds may be left out.", "The remaining notes are on the crystal's structure and ground state.", "r²SCAN puts Cu's and Ag's filled d levels too high, so such a compound's gap is typically 0.6 to 1.1 eV too narrow, and can close."], "structure": {"cell": {"a": 5.612, "c": 10.688}, "sites": [["Cu", "1a", 0, 0, 0], ["Cu", "2g", 0, 0.5, 0.2611], ["Ga", "1c", 0.5, 0.5, 0], ["Ga", "2g", 0, 0.5, 0.7418], ["Si", "1b", 0, 0, 0.5], ["Se", "4h", 0.2479, 0.2488, 0.3895], ["Se", "4h", 0.247, 0.7483, 0.1297]], "relaxed_in": "r²SCAN", "starting_structure": "a calculated one from the Materials Project"}, "values": {"host_band_gap_eV": 1.98, "stable_charges": [1, -1], "transition_levels": [{"charges": "+1/-1", "above_valence_band_eV": 1.13, "below_conduction_band_eV": 0.86}], "formation_energy_with_fermi_level_at_valence_band_top_eV": {"+1": 0.79, "-1": 3.04}, "formation_energy_with_fermi_level_in_mid_gap_eV": 1.78, "growth_for_these_energies": {"favours_the_defect": "most", "chemical_potentials_from_elements_at_0_K_eV": {"H": -0.71}, "in_equilibrium_with": ["H₂ gas at 1000 K and 1 bar"]}}, "ground_state": {"method": "r²SCAN", "program": "our DFT code", "energy_above_hull_meV_per_atom": 6, "magnetic_order": "none"}, "notes_on_the_results": {"notes": ["Aligned by the mean electrostatic potential, HSE06's valence-band top lies 0.57 eV below r²SCAN's, and its conduction-band bottom 0.20 eV above r²SCAN's, whose gap is 1.21 eV with the supercell's settings. Unless it is said below, a deep level stays put while those edges move, so its depth changes by that edge's shift.", "The level (+1/−1) takes more than one electron at once (negative U), and there the charge 0 lies 0.84 eV higher by a hydrogen-like estimate.", "At a charge of +1, it has 1 Se at 1.51 Å. At a charge of −1, it has 1 Si at 1.47 Å."]}, "run_times": {"this_property": ["Our DFT code, r²SCAN single point (15 atoms, 36 k-points): 15 s on 4 vCPUs (Intel Xeon).", "Our DFT code, HSE06 single point with band energies (15 atoms, 75 k-points, bands at 2 k-points): 3.5 min on 16 vCPUs (AMD EPYC).", "Our DFT code, r²SCAN single point with band energies (15 atoms, 75 k-points, bands at 4 k-points): 22 s on 4 vCPUs (Intel Xeon).", "Our DFT code, r²SCAN DFPT Γ-point phonons, permittivity and Born charges with their ground state (15 atoms, 64 k-points, 216-point k-mesh for the density and further k-points of its own for the field's response): 3.0 min on 16 vCPUs (Intel Xeon).", "pydefect, finite-size charge corrections, 13 runs: 1 to 2 s each on 4 vCPUs (AMD EPYC), summing to 25 s.", "Its runs, timed or not, include those on the perfect crystal, and any on an element, but not those behind its hull of competing phases."]}}